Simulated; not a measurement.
{"film": "amorphous In–Ga oxide (In:Ga = 3:1)", "defect": "one F in place of an O", "series": "F atoms in place of O in amorphous In–Ga oxide (In:Ga = 3:1), from site to site", "method": "Plane-wave PAW DFT in our DFT code, at the one k-point (¼, ¼, ¼) and at the film's own fixed lattice. r²SCAN found the structures, with the middle of a smooth cutoff at 330 eV in the searches and then at 540 eV. HSE06, DD-PBE0 and HISS are single points at those structures, at 510 eV. DD-PBE0 has 1/ε∞ = 0.255 of exact exchange, by the film's calculated ε∞, and HISS is a double range-separated hybrid. An even number of electrons was relaxed without spin, and then tested for a lower magnetic state in r²SCAN, but not in the hybrids. \"HSE06, relaxed\" is no single point, but has each structure converged again in HSE06. At each charge DFT relaxed starting structures about the site. Where a first round of those gave a form of the wanted sort, with an even number of electrons, a learned potential proposed more. The lowest form of that sort was taken, which needn't be the lowest in the cell. Where hops were searched, it then settled, step by step, into any lower minimum that it reaches with its charge kept, either over less than 0.2 eV or, if that minimum is no hop away, by a way no higher than its lowest hop. The film wasn't annealed about it. At +1 it's the ion F⁻ at the chosen O's site, or within 2.5 Å of it. At −1, r²SCAN searched for a form that traps two further electrons on metals, of which one lies within 4.2 Å of that site or of the ion. Where there is none, or the level (+1/−1) lies over the conduction edge, it's a shallow donor as far as this search shows, and any such trap is at most metastable. Its starts had the ion at or beside its site, so that form and level are for an ion that has had no time to diffuse away. Parting into a neutral vacancy and a distant ion is often lower, and is estimated apart, where both were calculated. That adds the vacancy's formation energy to that of the added ion that is its cell's lowest in r²SCAN, with no interaction or barrier. Charge 0 wasn't searched, since all three traps of one electron that we tested gave it to the band in a larger cell. A formation energy has the Fermi level at the same method's conduction edge, counts F from ½F₂ and O from ½O₂ at rest, and has Kumagai and Oba's correction for a charge's images. A level (q/q′) is the Fermi level at which those charges' lowest forms tie. Unless they say otherwise, levels are counted from the same method's conduction edge in the perfect cell, with its atoms at rest, so a positive one is in the band. The valence edge is that cell's highest filled level, and a level under it means that the holes would rather be in the band. Two charges' forms may lie at different places, and what is calculated from both then includes the energy of that move. The edges are from a 2×2×2 mesh through Γ. Electrons that spread over more than a quarter of the atoms are the band's, and give no value. Atoms' charges and spins, lengths and harmonic wavenumbers are r²SCAN's, the last with all but the defect's own atoms held. A free energy adds the ideal gases, those atoms' modes and an O₂'s spin states, less the chosen O's three modes for each O of the film that those atoms include or replace, and no other change in the film's vibrations or edges. To see whether the glass itself had relaxed, each of r²SCAN's forms was undone and relaxed, which can miss a gain. A form one hop away wasn't, and may include one. It's the end of a hop that was recorded, and others may end lower. In, Ga and Zn count as bonded to O, F or N within 2.65, 2.35 and 2.5 Å, and to Cl within 0.35 more. Two anions are bonded within 2.1 Å, or 2.3 with Cl. A metal's count of O leaves out an added O₂. Its bond to O is broken or made if it passes that length by 0.15 Å on both sides. Coordinates are in Å from the middle of the defect's anions, or from the O that has most of a lone hole, as are a form's distances to the chosen site and to other forms. The film's change leaves out any atom that is added or taken out, with its bonds.", "film's_making": "The film is modelled by 8 cubic, periodic and stoichiometric cells of 180 atoms, with no surface and no hydrogen of their own. A learned potential cooled each from a melt, at 10 K/ps from 1,900 to 700 K, at no pressure. r²SCAN relaxed the cells to zero pressure, though a cube keeps a shear stress of about 1 GPa, and aged them: it put a vacancy (neutral, and +2) or a proton at each O, or a hydride beside each metal atom, relaxed, undid that and relaxed again, and kept any form that was over 0.04 eV lower with no O–O or metal–metal bond. A wider search can still find lower ones. A sputtered or ALD film isn't made so, and its structure may differ.", "known_errors": "At 30 sites of ten such defects in three compositions, r²SCAN's search was repeated with up to twice the starts and other random shakes. Of their 55 forms, 51 kept their energy within 0.05 eV. The other four differed by 0.3 to 0.5 eV (20 to 35% of r²SCAN's mean gap), two each way, so a search can miss a lower form. The two that fell were among the five traps beside F or Cl, so the level (+1/−1) may well be too high, there by 0.15 eV. In cells four times as large, relaxed again in r²SCAN at the lower cutoff and with no new search, 55 formation energies moved by 0.13 eV, and 39 levels by 0.12 (root mean squares; both about 9% of that gap). Those of charged added O, of two holes and of two trapped electrons moved by up to 0.5. At the same structures, 16 r²SCAN levels differed in VASP by 0.04 eV, and 47 formation energies by 0.08 (root mean squares; 3 and 6% of that gap). From each method's conduction edge, 27 two-electron levels of added O, and of N, F or Cl in an O's place, lay on average 0.60 eV higher in r²SCAN than in the RPA with G₀W₀'s edge, and 0.42 higher in HSE06 (20 and 14% of G₀W₀'s gap). DD-PBE0's and HISS's differed from the RPA's by 2 and 4% of it (root mean squares).", "lab_check": "No energy or level of this defect in an amorphous film was compared with a measurement, so those and their trends with composition are unchecked. In crystals, the enthalpies of making ZnF₂ and GaF₃ from their metals' oxides and F₂, with O₂ given off, were compared with measured ones, at 298 K and with r²SCAN's harmonic modes. HSE06's were 2.5% off (0.05 eV for each F; a root mean square), within our bar of 0.2 eV, r²SCAN's and DD-PBE0's 3%, and HISS's 6%. In crystalline In₂O₃ and ZnO, r²SCAN's search found no form that traps further electrons. That agrees with measured films of In₂O₃ and (Mg,Zn)O, in which F is a shallow donor, though most of their F gives no carrier. HSE06's gap of amorphous InGaZnO₄ is 21% under measured ones, and DD-PBE0's and HISS's are 8 to 9% over.", "cell": {"atoms": "In54 Ga18 O108", "side_Å": 13.27, "film's_density_g/cm³": 6.51}, "site": "cell 1, site 102 (In2Ga2), an O that was chosen at random, apart from its cell's others", "that_O_in_the_perfect_film": {"its_metals_(and_how_many_O_each_has)": "Ga at 1.89 Å (4 O), Ga at 1.98 Å (5 O), In at 2.15 Å (6 O), In at 2.45 Å (6 O)", "Bader_charge_e": -1.32, "electron's_potential_energy_over_the_mean_at_O_eV": -0.24, "atoms_within_3.5_Å_of_it_xyz": "O 0.00 0.00 0.00; Ga 0.84 -0.52 1.62; Ga -0.37 -1.21 -1.52; In -2.02 0.69 0.26; In 0.52 1.85 -1.53; O -0.07 0.21 -2.73; O -2.30 -0.83 -1.26; O 1.59 2.27 0.31; O 2.65 -0.49 1.17; O -1.32 2.56 -0.74; O -0.58 -2.86 -0.58; O -0.06 -1.96 2.24; O 2.02 -2.00 -1.42; O 0.95 0.64 3.05; O -1.97 1.84 1.97; O -2.86 -0.96 1.55; Ga 3.11 1.26 0.62"}, "cell's_gap_eV": {"r²SCAN": 1.26, "HSE06": 2.26, "DD-PBE0": 3.0, "HISS": 3.22, "HSE06, relaxed": 2.33}, "calculated_static_permittivity_in_the_correction": 15.0, "charges": [{"charge": "+1", "starting_structures": "26", "it_is": "a fluoride ion", "its_anions": [{"atom": "F", "its_metals_(and_how_many_O_each_has)": "Ga at 1.95 Å (5 O), In at 2.27 Å (5 O), In at 2.36 Å (6 O)", "Bader_charge_e": -0.8}], "from_the_chosen_site_Å": 0.37, "film's_change": {"furthest_move": "O by 1.43 Å", "move_over_0.5_Å": "10 O, 1 In and 1 Ga", "bonds_broken": "7 In–O", "bonds_made": "5 In–O and 5 Ga–O"}, "atoms_within_3.5_Å_xyz": "F 0.00 0.00 0.00; Ga -0.39 -1.33 -1.37; In 0.29 1.83 -1.32; In -2.17 0.46 0.79; O -0.88 -0.73 2.30; O -0.20 0.10 -2.59; O 1.41 2.20 0.56; Ga 0.95 -0.95 2.33; O -2.40 -0.86 -0.88; O -1.54 2.32 -0.36; O 1.72 -1.85 -1.23; O 2.47 -0.45 1.42; O -0.66 -2.82 -0.21; Ga 3.02 1.28 0.84", "its_own_atoms'_wavenumbers_cm⁻¹": [392, 320, 256], "formation_energy_eV": {"r²SCAN": -1.36, "HSE06": -1.17, "DD-PBE0": -0.83, "HISS": -0.58, "HSE06, relaxed": -1.1}, "of_which_the_images'_correction_in_r²SCAN_eV": 0.07, "to_add_for_a_free_energy_eV": {"against": "1 bar of F₂ and 0.2 bar of O₂"}}, {"charge": "−1", "starting_structures": "46, of which 36 shared their charge with a band, or had no bond to hold it", "it_is": "a fluoride ion, with two electrons trapped near it", "its_anions": [{"atom": "F", "its_metals_(and_how_many_O_each_has)": "Ga at 2.03 Å (4 O), In at 2.16 Å (5 O), In at 2.56 Å (5 O)", "Bader_charge_e": -0.8}], "trapped_electrons": {"of_the_highest_filled_level": "Ga with 2 O has 20% (and gains 0.77 e), In with 4 O has 13% (and gains 0.43 e)", "closest_of_those_metals": "Ga–In at 2.63 Å, against 3.35 in the perfect film"}, "from_the_chosen_site_Å": 0.07, "film's_change": {"furthest_move": "O by 2.20 Å", "move_over_0.5_Å": "2 O and 1 Ga", "bonds_broken": "2 In–O and 1 Ga–O", "bonds_made": "1 In–O and 2 Ga–O"}, "atoms_within_3.5_Å_xyz": "F 0.00 0.00 0.00; Ga -0.37 -1.22 -1.58; In -2.02 0.70 0.33; In 0.54 1.96 -1.55; O 0.01 0.25 -2.64; O -2.26 -0.77 -1.23; O 1.60 2.24 0.34; O 2.60 -0.54 1.15; O -0.55 -2.80 -0.55; O -1.30 2.53 -0.65; O 0.04 -1.81 2.36; Ga 1.40 -0.66 2.61; O 2.03 -2.02 -1.40; O -2.84 -0.97 1.50; O -1.98 1.81 2.06; Ga 3.10 1.21 0.69", "its_own_atoms'_wavenumbers_cm⁻¹": [364, 298, 225], "trapped_electrons'_Kohn–Sham_level_from_the_conduction_edge_eV": {"r²SCAN": -0.47, "HSE06": -1.09, "DD-PBE0": -1.79, "HISS": -1.7, "HSE06, relaxed": -1.19}, "formation_energy_eV": {"r²SCAN": 2.24, "HSE06": 2.15, "DD-PBE0": 1.84, "HISS": 2.1, "HSE06, relaxed": 2.12}, "of_which_the_images'_correction_in_r²SCAN_eV": 0.05, "to_add_for_a_free_energy_eV": {"against": "1 bar of F₂ and 0.2 bar of O₂"}}], "between_the_charges'_forms_in_r²SCAN_Å": {"+1 and −1": 0.3}, "levels_from_the_conduction_edge_eV": {"(+1/−1)": {"r²SCAN": 1.8, "HSE06": 1.66, "DD-PBE0": 1.34, "HISS": 1.34, "HSE06, relaxed": 1.61}}, "stablest_of_these_charges_at_the_conduction_edge,_before_any_hop": {"r²SCAN": "+1", "HSE06": "+1", "DD-PBE0": "+1", "HISS": "+1", "HSE06, relaxed": "+1"}, "those_methods_agree_on_it": true, "formation_energy_of_this_site's_bare_vacancy,_before_any_settling_elsewhere,_by_charge_eV": {"+2": {"r²SCAN": 2.27, "HSE06": 2.32, "DD-PBE0": 2.99, "HISS": 3.45, "HSE06, relaxed": 2.37}, "0": {"r²SCAN": 4.15, "HSE06": 3.97, "DD-PBE0": 4.0, "HISS": 4.45, "HSE06, relaxed": 3.96}}, "energy_of_filling_it_from_½F₂,_with_electrons_at_the_conduction_edge_eV": {"from charge 0 to +1": {"r²SCAN": -5.51, "HSE06": -5.13, "DD-PBE0": -4.83, "HISS": -5.03, "HSE06, relaxed": -5.07}, "from charge +2 to +1": {"r²SCAN": -3.63, "HSE06": -3.49, "DD-PBE0": -3.83, "HISS": -4.04, "HSE06, relaxed": -3.48}}, "if_it_parts_into_that_vacancy_and_a_distant_ion": {"added_ions_compared_in_this_cell": 2, "formation_energy_of_the_lowest_at_−1_eV": {"r²SCAN": -2.88, "HSE06": -2.88, "DD-PBE0": -3.23, "HISS": -3.71, "HSE06, relaxed": -2.89}, "its_sum_with_the_neutral_vacancy's_eV": {"r²SCAN": 1.28, "HSE06": 1.08, "DD-PBE0": 0.76, "HISS": 0.74, "HSE06, relaxed": 1.07}, "that_sum_over_the_searched_form_at_−1_eV": {"r²SCAN": -0.96, "HSE06": -1.07, "DD-PBE0": -1.08, "HISS": -1.36, "HSE06, relaxed": -1.05}, "level_(+1/−1)_with_that_sum,_from_the_conduction_edge_eV": {"r²SCAN": 1.32, "HSE06": 1.12, "DD-PBE0": 0.8, "HISS": 0.66, "HSE06, relaxed": 1.09}, "note": "The bare vacancy is shallow in r²SCAN, so the band may take its electrons."}, "notes": ["At charge +1, this is the form into which it settled while its hops were searched, 0.14 eV under the first search's lowest in r²SCAN. ", "At charge −1, in r²SCAN, the highest filled level lies within 0.55 eV of the conduction edge, so in a larger cell the band may take its electrons.", "At charge +1, the film doesn't go back once the defect is undone, but in r²SCAN stays 0.66 eV over where it began.", "In r²SCAN, HSE06, DD-PBE0, HISS and relaxed HSE06 it's a shallow donor here, unless the ion can leave its site behind, and this form at −1 is at most metastable."], "note_on_the_runs": "A run of rough relaxations has up to four, with the time of all and the steps of the longest.", "run_times": ["rough r²SCAN relaxations of a search, in our DFT code, 37 runs (180 atoms): 89 to 1,966 s each on 4 vCPUs (AMD EPYC, Intel Xeon).", "relaxations with a learned potential, and not DFT (180 atoms): 8 s on one shared H100.", "r²SCAN relaxation and single point, in our DFT code, 4 runs (180 atoms): 201 to 243 s each on 8 vCPUs (AMD EPYC).", "single points in HSE06, DD-PBE0, HISS, with the search for lower states, in our DFT code, 3 runs (180 atoms): 39 to 55 s each on one H100.", "HSE06 relaxation and single point, in our DFT code, 3 runs (180 atoms): 23 to 35 s each on one H100.", "r²SCAN force constants by finite differences, in our DFT code, 4 runs (180 atoms): 214 to 294 s each on 8 vCPUs (AMD EPYC).", "the molecule F₂ in each method, with its modes, in our DFT code (2 atoms): 210 s on 8 vCPUs (AMD EPYC 9755).", "the molecule O₂ in each method, in our DFT code (2 atoms): 43 s on one H200.", "rough r²SCAN relaxations of a search, in our DFT code (180 atoms): 10 s on one H200.", "r²SCAN relaxation and single point, in our DFT code (180 atoms): 19 s on one H200.", "single points in HSE06, DD-PBE0, HISS, with the search for lower states, in our DFT code (180 atoms): 48 s on one H200.", "HSE06 relaxation and single point, in our DFT code (180 atoms): 31 s on one H200.", "single points in r²SCAN, HSE06, DD-PBE0, HISS, with the search for lower states, in our DFT code (180 atoms): 139 s on one H200.", "single points in HSE06, with the search for lower states, in our DFT code (180 atoms): 42 s on one H200."]}